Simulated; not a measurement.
{"formula": "PdCu2", "space_group": "I4/mmm", "property": "relaxed structure and formation energy", "method": {"name": "r²SCAN", "program": "dft", "known_error": "On alloys and other crystals with few anions or none in our tests, it missed measured formation enthalpies by 0.05 eV per atom and volumes by 1.5% on average. Its competing phases and elements may have used any of our builds. Put on one zero, their energies agreed within 0.13 meV per atom in nine of ten, but about one magnetic run in fifty ended in another state."}, "notes": ["The hull is built from a list of measured and predicted phases of these elements, in the same method. Most of those were relaxed by a learned potential and then loosely by DFT, which in a few left the potential's cell as it was.", "In our tests the cohesive energies of 22 transition metals missed by 0.4 eV per atom on average, and a compound carries its elements' errors in proportion.", "The states at the Fermi level are averaged over about 0.1 eV.", "The formation energy is relative to fcc Pd (ferromagnetic in r²SCAN, unlike the real metal; the moments lower that metal by about 10 meV per Pd atom) and fcc Cu."], "values": {"formation_energy_eV_per_atom": -0.097, "energy_above_hull_meV_per_atom": 14, "cohesive_energy_eV_per_atom": 4.06, "band_gap_eV": 0.0, "states_at_fermi_level_per_eV_per_atom": 0.26, "unenhanced_sommerfeld_coefficient_mJ_per_K2_per_mol_of_atoms": 0.61, "density_g_per_cm3": 10.24, "volume_Å3_per_atom": 12.63, "magnetic_order": "none", "dimensions_of_bonding": 3, "is_polar": false, "nearest_neighbours_Å": {"Cu–Cu": 2.45, "Pd–Cu": 2.59}, "neighbours": {"Pd": "10 Cu (8 at 2.59 and 2 at 2.86 Å) and 4 Pd at 2.93 Å", "Cu": "8 Cu (4 at 2.45 and 4 at 2.93 Å) and 5 Pd (4 at 2.59 and 1 at 2.86 Å)"}, "lowest_mixture_of_other_formulas": [{"formula": "PdCu3", "space_group": "P4/mmm", "share_of_atoms": 0.533, "formation_energy_eV_per_atom": -0.102, "structure_is_from": "the Materials Project"}, {"formula": "Pd3Cu4", "space_group": "R-3", "share_of_atoms": 0.467, "formation_energy_eV_per_atom": -0.121, "structure_is_from": "Alexandria"}], "energy_above_that_mixture_meV_per_atom": 14}, "structure": {"cell": {"a": 2.932, "c": 8.812}, "sites": [["Pd", "2a", 0, 0, 0], ["Cu", "4e", 0, 0, 0.324]], "relaxed_in": "r²SCAN", "before_relaxation": {"source": "a calculated one, made by putting other elements into a structure from the Materials Project or the Crystallography Open Database and relaxing it with the learned potential PET-OMat", "space_group": "I4/mmm", "cell": {"a": 2.9, "c": 9.251}, "sites": [["Pd", "2a", 0, 0, 0], ["Cu", "4e", 0, 0, 0.3248]]}}, "notes_on_the_results": {"notes": ["DFT reaches this structure both by itself and after a learned potential has taken the relaxation's first steps. No distortion of lower symmetry was looked for, except any that an order of spins or orbitals brings, so the crystal may be unstable against one.", "Another structure of this formula, one from Alexandria in space group C2/m, lies 8 meV per atom below the crystal. That structure has a formation energy of −0.105 eV per atom and 12.7 Å³ per atom, and is listed with 6 atoms in its primitive cell. On its own mesh of k-points, that structure's gap is zero in r²SCAN.", "No lower state came from starting with parallel spins."]}, "run_times": {"relaxation_and_ground_state": ["The learned potential PET-MAD, first guess at the structure, which DFT may not use (3 atoms): 9 s on 4 vCPUs (AMD EPYC).", "r²SCAN single point, 5 runs (3 atoms): from 3 s (243 k-points, spin-polarised) to 7 s (800 k-points, spin-polarised, light settings) on 4 vCPUs, summing to 23 s.", "r²SCAN relaxation, 3 runs (3 atoms): from 3 s (400 k-points, 5 steps) to 86 s (6,561 k-points, 6 steps) on 4 vCPUs, summing to 97 s.", "r²SCAN single point with band energies (3 atoms, 1,125 k-points, bands at 544 k-points): 9 s on 4 vCPUs (Intel Xeon Platinum 8488C).", "Together these used 9.2 vCPU-minutes."]}}